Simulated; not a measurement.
{"formula": "ScHfGa2", "space_group": "P4/mmm", "property": "orbital make-up of the electronic states", "method": {"name": "r²SCAN, with Löwdin's projections of the states", "program": "our DFT code", "known_error": "In our tests on 61 crystals, our DFT code and VASP agreed within 0.05 eV on a centre and 1 point on a share nine times in ten, but another choice of orbitals often changes a share by 10 to 60% of itself, and typically moves a centre by 0.1 eV, or by 0.3 for an early metal's d and 0.7 for a metal's p."}, "notes": ["Our DFT code projects the states on free atoms' orbitals, made orthogonal by Löwdin's method, and our own script averages over energy, so counts and shares are approximate.", "A shell's centre is the mean energy of the middle 80% of its filled states, over all its element's atoms, and its marks are the means around their 10% and 90% points. Its count includes its share of the bonds, so a formally empty shell has one too.", "Energies are from the Fermi level, and states are counted down to −17 eV. A shell may have gaps between its marks, so its centre is a mean and needn't be a level. Weight in a distant band can pull a mark far out, and the centre too.", "Densities of states are of both spins, and are converged to about 5%, except beside narrow peaks and in dips. Those at the Fermi level are averaged over about 0.1 eV, so beside a steep edge they take in its tail.", "The rest of the states lies in shells that aren't named, such as most elements' outer s, or in no orbital, as between the atoms. Most metals' empty p shells aren't projected on, so their neighbours' counts and shares take in part of that weight.", "The d shell of Sc is wide enough to take in part of the neighbours' states, so its weight in the filled states and at the Fermi level can be too high.", "These states are calculated without spin–orbit coupling, which would split Hf 5d.", "The remaining notes are on the crystal's structure and ground state.", "r²SCAN can give a metal moments that are too large, or that the real one lacks, and can choose the wrong order."], "caution": "The crystal's structure or ground state is in some doubt; see the notes after the results.", "structure": {"cell": {"a": 3.015, "c": 8.044}, "sites": [["Sc", "1a", 0, 0, 0], ["Hf", "1b", 0, 0, 0.5], ["Ga", "2h", 0.5, 0.5, 0.2515]], "relaxed_in": "r²SCAN", "starting_structure": "a calculated one from the Alexandria database"}, "values": {"filled_shells": {"Sc 3d": {"electrons_per_atom": 1.9, "centre_eV": -1.76, "lower_mark_eV": -5.4, "upper_mark_eV": -0.2}, "Hf 5d": {"electrons_per_atom": 3.1, "centre_eV": -2.21, "lower_mark_eV": -6.2, "upper_mark_eV": -0.4}, "Ga 4s": {"electrons_per_atom": 1.1, "centre_eV": -6.76, "lower_mark_eV": -9.0, "upper_mark_eV": -3.2}, "Ga 4p": {"electrons_per_atom": 2.3, "centre_eV": -2.91, "lower_mark_eV": -7.0, "upper_mark_eV": -0.9}}, "states_at_the_fermi_level_per_eV_per_atom": 0.63, "mean_states_per_eV_per_atom_in_ranges_from_the_fermi_level": {"−1.5 to 0 eV": 0.56, "−0.3 to 0 eV": 0.61, "0 to 0.3 eV": 0.57, "0 to 1.5 eV": 0.57}, "shares_at_the_fermi_level_percent": {"Sc 3d": 39, "Hf 5d": 34, "Ga 4p": 19, "Ga 4s": 3, "the rest": 5}, "states_at_the_fermi_level_per_eV_per_atom_of_its_element": {"Sc 3d": 0.98, "Hf 5d": 0.86, "Ga 4s": 0.037, "Ga 4p": 0.24}}, "ground_state": {"method": "r²SCAN", "program": "our DFT code", "energy_above_hull_meV_per_atom": 108, "magnetic_order": "ferromagnetic", "kind_of_order_is_decided_in_this_method": false}, "notes_on_the_results": {"notes": ["Within 1.5 eV of the Fermi level the density of states, per eV and atom and averaged over about 0.1 eV, is highest (0.69) at the lower end of that range. Within 1.5 eV of the Fermi level it is lowest (0.46) at −0.35 eV.", "The remaining notes are on the crystal's structure and ground state.", "The magnetic order is undecided, since the lowest states are too close to rank with confidence."]}, "run_times": {"this_property": ["Our DFT code, r²SCAN single point with density of states (4 atoms, 720 k-points, 3,872-point k-mesh for the density of states, spin-polarised): 1.7 min on 4 vCPUs (Intel Xeon)."]}}